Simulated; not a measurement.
{"step": "Al(CH3CH(CH2)CH3)* + H* → Al* + CH3CH(CH3)CH3*", "abbreviations": {"CH3CH(CH2)CH3": "isobutyl, C4H9"}, "face": "RuAl(100)", "about": "Part of a network of reactions for the thermal atomic layer deposition of RuAl on itself. The slab was cut from the crystal at rev-vdW-DF2's lattice (a = 2.993 Å), and is 8.8 Å thick, with its lowest 57% of atoms held and Al outermost. In rev-vdW-DF2 it had the lowest surface energy of 8 endings of 5 low-index faces that aren't polar, each in its smallest cell, at chemical potentials midway between those of the film's equilibria with its two neighbouring solids. In rev-vdW-DF2's tests of this slab with Cl, CO and an adatom, a finer k-mesh than the energies' moved an energy of adsorption by up to 0.02 eV (0.9%), a wider cell (where the site was the same) by 0.02 eV (0.9%), and more held layers by 0.02 eV (1.2%), where the percentages are of those energies' mean size.", "method": "Plane-wave PAW DFT in our DFT code. rev-vdW-DF2 made the structures and vibrations, from starts that learned potentials proposed, and r²SCAN+rVV10, optB88-vdW and RPBE are single points on those structures. optB88-vdW is close kin to rev-vdW-DF2, so their agreement shows little, and RPBE has no dispersion, so it binds large fragments too weakly. A star marks what is adsorbed. Each fragment is alone in its cell on a clean face, where a film that grows is crowded and rough. Energies are electronic, with no zero-point energy unless they say so. The slab is Al48Ru36, with its lowest 48 atoms held, in a cell of 1.07 nm² by 27.5 Å, with a dipole correction. Its k-mesh is 2×2 shifted for structures and 3×3 for energies, which are extrapolated from a Gaussian smearing of 0.2 eV. Each energy had a search for lower electronic states. rev-vdW-DF2's also tested for a magnet, and the other methods have spin only where it found one. Wavenumbers are with the slab held still, so by the reduced mass the stretch of a bond to one of its atoms is too low, by up to about half where that atom is much the lighter. Reactants and products are each at their lowest found, and apart, from runs that aren't among those timed here. Atoms count as bonded within 1.22 times the sum of their covalent radii plus 0.1 Å, and hollows of different stacking aren't told apart.", "search": "The learned potential PET-MAD began 18 scans and 40 guesses with the bonds half made, and refined the lowest, which it also tried at 24 other places. Another learned potential climbed from 32 copies of the lowest tops. DFT tried 4 of the lowest paths, and a lower one may exist. Moves between sites and conformers are taken to be faster than the step. One calculator jumped between all these structures, which is the likely cause of any warning on its trajectory's energy.", "known_errors": ["Against 15 barriers of small molecules on Ru, Rh, Ir and NiAl, derived from measurements (three are those of functionals that match molecular beams, one of them RPBE), the mean absolute error was 0.41 eV (46% of the mean size) in rev-vdW-DF2, 0.50 (55%) in r²SCAN+rVV10, 0.35 (39%) in optB88-vdW and 0.16 (18%) in RPBE. On average rev-vdW-DF2 put the 7 from the gas 0.56 eV (77%) too low, the 5 splittings on the surface 0.29 eV (31%) too low and the 3 recombinations 0.28 eV (22%) too high. In rev-vdW-DF2, 29 differences between them of over 0.2 eV (0.87 on average) were 58% off, and 86% had the right sign. So rev-vdW-DF2 missed our pass mark (0.2 eV and 25%, with differences under 50% off and 85% right in sign). RPBE met it. Trends between faces are barely tested. No measured case had a halogen, a precursor or a large ligand, or was on Mo or a silicide.", "In all 26 whole reactions that were checked against tabulated enthalpies (of metal halides, carbonyls and RuO₄), all four methods put the way from the gaseous precursor to the film too far uphill, by a mean 1.6 to 1.9 eV a molecule (47% to 57% of the mean size). Their spread doesn't show this error, and how it's shared among the steps is unknown.", "A random 162 steps were searched again on PET-MAD alone, about three times as hard and from another seed. In rev-vdW-DF2 its top was over 0.1 eV lower (about 14% of a typical barrier) in 24, and that much higher in 11. Only 10 of the lower ones were converged saddles that lead to the products, and those were at most 0.5 eV lower.", "As a test of the program alone, VASP made r²SCAN+rVV10 single points on the same structures for 1099 steps of smaller fragments without spin. Its barriers differed from our DFT code's by a mean 0.004 eV (0.6% of their mean size), and by at most 0.03."], "outcome": "The top is a saddle that was converged on DFT's forces, with a negative curvature along its mode. DFT relaxations from its two sides gave the structures before and after it. Those could stop at 0.05 eV/Å, so either may be a shelf and no true minimum.", "top_above_the_reactants_eV": {"rev-vdW-DF2": 1.33, "r²SCAN+rVV10": 1.31, "optB88-vdW": 1.4, "RPBE": 1.26, "range": "0.14 eV, 11% of their mean size (0.09 eV without RPBE)"}, "reaction_energy_eV": {"rev-vdW-DF2": -0.37, "r²SCAN+rVV10": -0.43, "optB88-vdW": -0.36, "RPBE": -0.58, "range": "0.22 eV, 51% of their mean size (0.07 eV without RPBE)", "signs": "agree"}, "rates": {"about": "By transition-state theory, at kT/h over the highest in free energy of the top and the two sides, with no tunnelling, diffusion or count of equivalent paths. Where two fragments meet, a constant is per site, and is to be multiplied by both coverages. The adsorbate's atoms vibrate harmonically on a rigid slab, with imaginary modes and those under 50 cm⁻¹ raised to that, which understates the entropy of what is loosely bound.", "°C": [200, 300, 400], "forward": {"rev-vdW-DF2_zero_point_change_to_the_top_eV": -0.01, "rev-vdW-DF2_prefactor_over_the_top_at_300_°C_per_s": "1.6e+13", "log10_rate_constant_per_s": {"rev-vdW-DF2": [-0.9, 1.6, 3.4], "r²SCAN+rVV10": [-0.6, 1.8, 3.6], "optB88-vdW": [-1.6, 1.0, 2.8], "RPBE": [-0.1, 2.2, 3.9], "range": [1.5, 1.2, 1.1], "range_without_RPBE": [1.0, 0.8, 0.8]}}, "backward": {"rev-vdW-DF2_zero_point_change_to_the_top_eV": -0.16, "rev-vdW-DF2_prefactor_over_the_top_at_300_°C_per_s": "9.6e+11", "log10_rate_constant_per_s": {"rev-vdW-DF2": [-4.5, -1.6, 0.5], "r²SCAN+rVV10": [-4.8, -1.9, 0.2], "optB88-vdW": [-5.1, -2.1, 0.0], "RPBE": [-5.9, -2.8, -0.5], "range": [1.4, 1.2, 1.0], "range_without_RPBE": [0.6, 0.5, 0.5]}}}, "in_rev-vdW-DF2": {"apart": {"Al(CH3CH(CH2)CH3)*": "Al to 4 Al and 1 Ru; C to 1 Al", "H*": "H to 1 Al", "Al*": "Al to 4 Al", "CH3CH(CH3)CH3*": "no bond to the slab"}, "along_the_path": {"before": {"eV_against_the_top_on_the_structures_mesh": -1.94, "parting_Al1–C2_Å": 2.08, "forming_C2–H15_Å": 2.84, "bonded": "Al to 4 Al and 1 Ru; H to 1 Al"}, "top": {"eV_against_the_top_on_the_structures_mesh": 0.0, "parting_Al1–C2_Å": 2.4, "forming_C2–H15_Å": 1.53, "bonded": "Al to 4 Al; H to 1 Al"}, "after": {"eV_against_the_top_on_the_structures_mesh": -1.77, "parting_Al1–C2_Å": 4.59, "forming_C2–H15_Å": 1.1, "bonded": "Al to 4 Al"}}, "at_the_top": {"bonds_to_the_slab_Å": {"Al1–Al(s)": [2.63, 2.76, 2.83, 3.04], "H15–Al(s)": [2.0]}, "own_bonds_Å": {"Al1–C2": 2.4, "C2–C5": 1.53, "C5–C7": 1.53, "C5–C11": 1.53, "Al1–H15": 1.76}, "bader_charge_e": -0.65, "bader_charges_e": {"Al1": 0.2, "C2": -0.3, "C5": 0.08, "C7": 0.02, "C11": 0.02}, "work_function_eV": {"clean": 3.36, "with_it": 3.5}, "largest_move_of_a_slab_atom_Å": 0.14, "wavenumbers_cm-1": "1339i 28 35 55 94 97 136 170 189 236 266 272 372 388 465 584 782 807 899 923 938 950 996 1110 1150 1177 1289 1298 1346 1359 1374 1430 1437 1448 1452 1491 2826 2922 2930 2935 2983 2993 2996 3000 3002", "structure_Å": "Al1 0.00 0.00 1.94; C2 -0.89 -1.88 3.13; H3 -0.24 -1.54 3.95; H4 -0.47 -2.78 2.68; C5 -2.33 -2.08 3.62; H6 -2.96 -2.31 2.74; C7 -2.87 -0.81 4.27; H8 -2.84 0.04 3.56; H9 -3.92 -0.94 4.59; H10 -2.28 -0.54 5.16; C11 -2.40 -3.28 4.57; H12 -3.44 -3.45 4.90; H13 -2.04 -4.20 4.09; H14 -1.79 -3.11 5.47; H15 -1.43 -1.03 1.97; Al(s) -0.49 1.84 0.12; Al(s) 2.04 0.12 0.08; Al(s) -2.09 -0.61 0.13; Al(s) 0.43 -2.31 0.01"}}, "notes_on_the_results": {"doubts": ["The minimum just before the top, with the reactants side by side, lies 0.62 eV below them apart, so the barrier from there is that much higher."]}, "run_times": ["a search for a fragment's poses with the learned potential PET-MAD (98 atoms): 743 s on 16 vCPUs (AMD EPYC).", "a search for a step's saddles with the learned potential PET-MAD (99 atoms): 2,371 s on 16 vCPUs (AMD EPYC).", "rev-vdW-DF2 search for a saddle and its ends in our DFT code, with the learned potential PET-MAD choosing the steps, 2 runs (99 atoms): 736 to 1,477 s each on 16 vCPUs (AMD EPYC).", "rev-vdW-DF2 relaxation of a slab in our DFT code (84 atoms): 28 s on 16 vCPUs (AMD EPYC).", "rev-vdW-DF2 single point on a slab in our DFT code, with a search for lower electronic states, 3 runs (84 to 99 atoms): 16 to 417 s each on 16 vCPUs (AMD EPYC, Intel Xeon).", "r²SCAN+rVV10 single point on a slab in our DFT code, with a search for lower electronic states, 2 runs (84 to 99 atoms): 105 to 185 s each on 16 vCPUs (AMD EPYC).", "optB88-vdW single point on a slab in our DFT code, with a search for lower electronic states, 2 runs (84 to 99 atoms): 30 to 60 s each on 16 vCPUs (AMD EPYC).", "RPBE single point on a slab in our DFT code, with a search for lower electronic states, 2 runs (84 to 99 atoms): 25 to 51 s each on 16 vCPUs (AMD EPYC).", "searches for saddles and their ends with a learned potential, and not DFT (99 atoms): 29 s on one shared H100.", "rev-vdW-DF2 force constants of an adsorbate by finite differences in our DFT code, 3 runs (99 atoms): 496 to 669 s each on 16 vCPUs (AMD EPYC)."]}